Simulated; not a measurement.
{"formula": "InSe", "space_group": "R3m", "property": "thermal expansion", "method": {"name": "the quasi-harmonic approximation to first order (Grüneisen's relation), by finite displacements in r²SCAN+rVV10", "program": "The DFT code for the forces and stresses, with our own scripts for the phonons and their sums", "known_error": "In our test of r²SCAN+rVV10 on four simple layered crystals, none of them a halide, a metal or a magnet, the mean coefficient was up to 15% from the measured one, and an axis's up to a third."}, "notes": ["The modes and the stiffness are kept as at 0 K, so above 300 K a real crystal's coefficient usually rises further than these do.", "The full quasi-harmonic approximation, which lets the crystal soften as it swells, tends to overshoot in insulators. Here the full approximation takes each frequency as a straight line in the strain. In our test on seven cubic crystals, a fifth to a third of its rise over the first-order value came from that simplification.", "The listed modes are at the volume of 0 K, and their Grüneisen parameters are for pressure from all sides. A single mode's is less sure than a group's, above all at a low frequency.", "Left out are defects, melting and other changes of phase, and any anharmonicity beyond the modes' shift with strain.", "A mean coefficient is over the directions, and at one temperature unless a range is named. The bulk moduli are Reuss's bound. Those at 0 and 300 K are the static lattice's at those temperatures' volumes, so they have only the softening that comes from swelling. The modes are grouped by frequency, and their Grüneisen parameters are weighted by heat capacity. Those, the thermal pressures and any compliances are at the volume of 0 K with zero-point motion, and the mean coefficient is the thermal pressure over three times the modulus there.", "Wavevectors q are in the reciprocal axes of the conventional cell."], "caution": "The crystal's structure or ground state is in some doubt; see the notes after the results.", "structure": {"cell": {"a": 4.019, "c": 25.252}, "sites": [["In", "3a", 0, 0, 0], ["In", "3a", 0, 0, 0.1103], ["Se", "3a", 0, 0, 0.2832], ["Se", "3a", 0, 0, 0.4938]], "relaxed_in": "r²SCAN+rVV10", "starting_structure": "a calculated one from the Materials Project"}, "values": {"mean_linear_expansion_at_300_K_1e-6_per_K": 10.1, "expansion_by_axis_at_300_K_1e-6_per_K": {"a": 8.5, "b": 8.5, "c": 13.4}, "thermal_pressure_by_axis_at_300_K_MPa_per_K": {"a": 0.96, "b": 0.96, "c": 0.63}, "compliances_at_0_K_per_TPa": {"S11 + S12": 11.8, "S13": -4.62, "S33": 35.5}, "mean_linear_expansion_by_temperature_1e-6_per_K": {"100 K": 7.6, "200 K": 9.6, "300 K": 10.1, "400 K": 10.3, "500 K": 10.4, "700 K": 10.4, "1000 K": 10.5, "1300 K": 10.5}, "mean_linear_expansion_from_300_to_1000_K_1e-6_per_K": 10.4, "fully_quasi_harmonic_expansion_at_300_K_1e-6_per_K": 11.0, "mean_gruneisen_parameter_at_300_K": 0.55, "mean_frequency_by_third_of_the_modes_cm-1": {"lowest": 53, "middle": 140, "highest": 201}, "gruneisen_parameter_by_third_of_the_modes": {"lowest": 0.5, "middle": 0.6, "highest": 0.6}, "part_of_mean_expansion_by_third_of_the_modes_1e-6_per_K": {"lowest": 3.2, "middle": 3.5, "highest": 3.4}, "thermal_pressure_at_300_K_MPa_per_K": 0.75, "zero_point_swelling_percent_of_volume": 0.3, "volume_at_300_K_Å3_per_atom": 29.73, "density_at_300_K_g_per_cm3": 5.41, "static_bulk_modulus_GPa": 25, "bulk_modulus_at_0_K_GPa": 25, "bulk_modulus_at_300_K_GPa": 23, "heat_capacity_at_constant_pressure_at_300_K_J_per_K_mol_atoms": 24.1, "specific_heat_at_300_K_J_per_g_K": 0.248, "calculated_wavevectors": [{"at": "Γ", "modes_as_cm-1_and_gruneisen_parameter": [[40, 0.6], [40, 0.6], [114, 1.5], [174, 0.63], [174, 0.63], [176, 0.56], [176, 0.56], [190, 0.3], [228, 0.5]]}, {"at": "q = (0, 0, 3/2)", "modes_as_cm-1_and_gruneisen_parameter": [[18, 6.8], [18, 6.8], [32, 8.0], [37, -0.5], [37, -0.5], [107, 0.6], [172, 0.52], [172, 0.52], [178, 0.65], [178, 0.65], [201, 0.52], [228, 0.49]]}, {"at": "q = (0, 1/5, 1)", "modes_as_cm-1_and_gruneisen_parameter": [[33, 2.8], [38, 1.4], [51, -0.3], [56, 0.6], [73, 0.4], [109, 0.9], [169, 0.7], [173, 0.57], [178, 0.7], [199, 0.4], [205, 0.49], [223, 0.5]]}, {"at": "q = (1/5, 0, 1/2)", "modes_as_cm-1_and_gruneisen_parameter": [[28, 1.4], [33, -0.2], [53, 0.2], [59, 1.1], [71, 0.1], [110, 1.1], [168, 0.7], [174, 0.66], [177, 0.62], [198, 0.39], [208, 0.49], [224, 0.49]]}, {"at": "q = (0, 2/5, 1/2)", "modes_as_cm-1_and_gruneisen_parameter": [[48, 0.2], [48, 0.7], [62, -0.3], [63, 0.9], [92, 0.2], [125, 0.5], [174, 0.63], [180, 0.75], [183, 0.8], [194, 0.49], [197, 0.63], [227, 0.53]]}, {"at": "q = (2/5, 0, 1)", "modes_as_cm-1_and_gruneisen_parameter": [[44, -0.3], [47, -0.2], [61, 0.4], [63, -0.2], [93, 0.4], [128, 0.7], [175, 0.67], [179, 0.72], [180, 0.63], [194, 0.53], [198, 0.64], [227, 0.56]]}, {"at": "q = (1/5, 1/5, 0)", "modes_as_cm-1_and_gruneisen_parameter": [[43, 0.7], [60, 0.6], [63, 1.0], [73, 0.0], [85, -0.1], [117, 0.6], [173, 0.81], [180, 0.75], [182, 0.66], [195, 0.46], [201, 0.6], [223, 0.52]]}, {"at": "q = (1/5, 1/5, 3/2)", "modes_as_cm-1_and_gruneisen_parameter": [[41, 0.1], [54, -0.2], [63, 0.5], [73, -0.1], [89, 0.5], [119, 0.8], [171, 0.7], [178, 0.64], [184, 0.76], [197, 0.44], [200, 0.61], [224, 0.55]]}, {"at": "q = (2/5, 1/5, 1/2)", "modes_as_cm-1_and_gruneisen_parameter": [[47, -0.3], [54, 1.2], [72, 0.0], [81, -0.1], [93, 0.2], [127, 0.6], [179, 0.82], [185, 0.56], [188, 0.65], [189, 0.61], [192, 0.73], [224, 0.57]]}, {"at": "q = (1/5, 2/5, 1)", "modes_as_cm-1_and_gruneisen_parameter": [[47, -0.4], [51, 0.5], [74, 0.4], [82, 0.1], [94, 0.2], [126, 0.6], [177, 0.68], [186, 0.64], [188, 0.59], [191, 0.7], [191, 0.76], [224, 0.56]]}]}, "measured": ["Measured: bulk modulus 35 GPa (3-layer polytype, ultrasonic measurement).", "Measured: bulk modulus 34.6 GPa (the Reuss average, a lower bound, from the elastic constants).", "Measured: bulk modulus 24 GPa (3-layer polytype, single crystal, single-crystal X-ray diffraction under pressure).", "Measured: density 5.59 g/cm³ (rhombohedral).", "Measured: density 5.53 g/cm³ (rhombohedral).", "Measured: heat capacity 49.42 J/(mol K) (298.15 K, adiabatic calorimetry).", "Measured: heat capacity 49.42 J/(mol K), or 24.71 J/(K·mol of atoms) (298.15 K, adiabatic calorimetry).", "Measured on InSe (phase not stated): linear thermal expansion coefficient 16 10⁻⁶/K (in the basal plane, 300 K).", "Measured on InSe (phase not stated): linear thermal expansion coefficient 12.4 10⁻⁶/K (along c, 300 K)."], "ground_state": {"method": "r²SCAN+rVV10", "program": "dft", "energy_above_hull_meV_per_atom": 0, "magnetic_order": "none"}, "notes_on_the_results": {"notes": ["The phonons are frozen waves at the 10 distinct wavevectors of a superlattice 20.1 Å across, in supercells of up to 40 atoms, with the crystal pulled and pushed by up to 0.8%. The modes that bend and part the layers lie in a small part of the zone, so our own scripts interpolate the force constants to a dense mesh, leaving out the long-range field of any polar mode. A superlattice 8.0 Å across was passed over, since it differs too much from the next.", "As a check, a set that samples the zone more coarsely (the 8 distinct wavevectors of a superlattice 16.1 Å across, in supercells of up to 16 atoms) gives a mean coefficient of 10.1 × 10⁻⁶/K and a mean Grüneisen parameter of 0.56. Along an axis the two sets' coefficients differ by up to 0.2 × 10⁻⁶/K.", "In the coarser set of wavevectors, the Grüneisen parameters of the groups of modes differ by up to 0.01, and their mean frequencies by up to 1%.", "Modes with a negative Grüneisen parameter cancel 3% of what the rest adds to the mean coefficient. In the coarser set that share is 3%.", "In DFT the crystal has no imaginary mode at the wavevectors that were calculated for these numbers, at the volume that it has at rest. It is stable throughout the zone in the learned potentials PET-OMAD, PET-MAD and PET-OMat, on structures that the potentials relaxed and DFT didn't.", "A separate calculation of its harmonic spectrum, by frozen waves, found no imaginary mode at its own wavevectors.", "The remaining notes are on the crystal's structure and ground state.", "At its size, the gap in r²SCAN+rVV10 is typically 20 to 40% too narrow, by our tests, and can be under half the real one."]}, "run_times": {"this_property": ["The learned potential PET-OMAD, relaxation, and quasi-harmonic phonons in supercells (4-atom unit cell): 47 s on 4 vCPUs (AMD EPYC).", "The learned potential PET-MAD, relaxation, and quasi-harmonic phonons in supercells (4-atom unit cell): 54 s on 4 vCPUs (AMD EPYC).", "The learned potential PET-OMat, relaxation, and quasi-harmonic phonons in supercells (4-atom unit cell): 50 s on 4 vCPUs (AMD EPYC).", "r²SCAN+rVV10 single point, 48 runs (4 atoms, 400 k-points): 8 to 25 s each on 4 vCPUs (AMD EPYC), summing to 14 min.", "r²SCAN+rVV10 single point, 488 runs: from 9 s (8 atoms, 200 k-points) to 1.9 min (40 atoms, 48 k-points) on 16 vCPUs (AMD EPYC), summing to 5.8 h.", "Together these used 94 vCPU-hours."]}}